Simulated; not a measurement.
{"formula": "NbWIr2", "space_group": "Pmmm", "property": "relaxed structure and formation energy", "method": {"name": "r²SCAN", "program": "dft", "known_error": "On alloys and other crystals with few anions or none in our tests, it missed measured formation enthalpies by 0.05 eV per atom and volumes by 1.5% on average. Its competing phases and elements may have used any of our builds. Put on one zero, their energies agreed within 0.13 meV per atom in nine of ten, but about one magnetic run in fifty ended in another state."}, "notes": ["A learned potential took the relaxation's first steps, and DFT finished it. No distortion of lower symmetry was looked for, except any that an order of spins or orbitals brings, so the crystal may be unstable against one.", "The values with spin–orbit coupling rest on a further run, with no atom moved. All the others leave it out.", "The hull is built from a list of measured and predicted phases of these elements, in the same method. Most of those were relaxed by a learned potential and then loosely by DFT, which in a few left the potential's cell as it was.", "In our tests the cohesive energies of 22 transition metals missed by 0.4 eV per atom on average, and a compound carries its elements' errors in proportion.", "The states at the Fermi level are averaged over about 0.1 eV.", "The formation energy is relative to bcc Nb, bcc W and fcc Ir.", "Our list of phases has no other structure of this formula, so none was compared."], "structure": {"cell": {"a": 2.802, "b": 3.9, "c": 5.617}, "sites": [["Nb", "1a", 0, 0, 0], ["W", "1c", 0, 0, 0.5], ["Ir", "2t", 0.5, 0.5, 0.2563]], "relaxed_in": "r²SCAN", "before_relaxation": {"source": "a calculated one from the Alexandria database", "space_group": "Pmmm", "cell": {"a": 2.822, "b": 3.921, "c": 5.651}, "sites": [["Nb", "1a", 0, 0, 0], ["W", "1c", 0, 0, 0.5], ["Ir", "2t", 0.5, 0.5, 0.2559]]}}, "values": {"formation_energy_eV_per_atom": -0.436, "energy_above_hull_meV_per_atom": 55, "cohesive_energy_eV_per_atom": 7.6, "band_gap_eV": 0.0, "states_at_fermi_level_per_eV_per_atom": 0.64, "unenhanced_sommerfeld_coefficient_mJ_per_K2_per_mol_of_atoms": 1.5, "density_g_per_cm3": 17.89, "volume_Å3_per_atom": 15.34, "magnetic_order": "none", "formation_energy_with_spin_orbit_eV_per_atom": -0.428, "band_gap_with_spin_orbit_eV": 0.0, "states_at_fermi_level_with_spin_orbit_per_eV_per_atom": 0.66, "dimensions_of_bonding": 3, "is_polar": false, "nearest_neighbours_Å": {"Ir–Ir": 2.74, "W–Ir": 2.76, "Nb–Ir": 2.8}, "neighbours": {"Nb": "8 Ir at 2.80 Å, 2 Nb at 2.80 Å and 2 W at 2.81 Å [cuboctahedron]", "W": "8 Ir at 2.76 Å, 2 W at 2.80 Å and 2 Nb at 2.81 Å [cuboctahedron]", "Ir": "4 Ir (1 at 2.74, 2 at 2.80 and 1 at 2.88 Å), 4 W at 2.76 Å and 4 Nb at 2.80 Å [cuboctahedron]"}, "lowest_mixture_of_other_formulas": [{"formula": "NbIr3", "space_group": "P6_3/mmc", "share_of_atoms": 0.5, "formation_energy_eV_per_atom": -0.687, "structure_is_by_analogy": true}, {"formula": "NbIr", "space_group": "Cmcm", "share_of_atoms": 0.25, "formation_energy_eV_per_atom": -0.59}, {"formula": "W", "share_of_atoms": 0.25}], "energy_above_that_mixture_meV_per_atom": 55}, "notes_on_the_results": {"notes": ["The NbIr₃ in the mixture lies 9 meV per atom below a measured form, which is in space group Pm-3m (COD 1538111).", "No lower state came from starting with parallel or opposed spins."]}, "run_times": {"relaxation_and_ground_state": ["The learned potential PET-MAD, first guess at the structure, which DFT may not use (4 atoms): 10 s on 4 vCPUs (Intel Xeon).", "r²SCAN single point, 14 runs: from 7 s (4 atoms, 540 k-points, light settings) to 22 s (8 atoms, 280 k-points, spin-polarised, light settings) on 4 vCPUs (AMD EPYC), summing to 2.8 min.", "r²SCAN relaxation (4 atoms, 600 k-points, 6 steps): 16 s on 4 vCPUs (AMD EPYC).", "r²SCAN relaxation (4 atoms, 3,264 k-points, 5 steps): 14 s on 16 vCPUs (AMD EPYC).", "r²SCAN single point with band energies (4 atoms, 700 k-points, bands at 551 k-points): 15 s on 4 vCPUs (AMD EPYC).", "r²SCAN single point with density of states (4 atoms, 2,592 k-points): 22 s on 4 vCPUs (AMD EPYC).", "r²SCAN+SOC single point with density of states (4 atoms, 2,592 k-points): 24 s on 16 vCPUs (AMD EPYC).", "Together these used 26 vCPU-minutes."]}}